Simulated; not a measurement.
{"formula": "GaP0.933N0.067", "space_group": "P6_3mc", "property": "random alloy", "of": {"alloy": "GaP1-xNx", "x": 0.067}, "method": {"name": "r²SCAN on a special quasirandom cell of 120 atoms, at 0 K and without the entropy of mixing; the gap is HSE06's without spin–orbit coupling, self-consistent on one k-point, plus what a dense mesh adds in the end members, and with degenerate band edges averaged", "program": "The DFT code, and icet 4.0 for the arrangement", "known_error": "In our tests on 14 alloys of tetrahedral semiconductors, the gap (with spin–orbit coupling, where that was calculated) was on average 0.2 eV narrower than the measured one (mostly at low temperature)."}, "notes": ["The gap with spin–orbit coupling is HSE06's, less the 0.02 eV that the coupling takes from the end members' gaps in r²SCAN, in proportion.", "In our tests two codes' mixing energies differed by up to 1.3 meV per atom, which here would be 0.04 eV in the interaction parameter.", "The cell holds only 4 N atoms, so it is a rough stand-in for a random alloy.", "The distances are means over each shared site's 4 nearest atoms."], "caution": "Some of these results are doubtful; see the notes after them.", "structure": {"cell": {"a": 3.796, "c": 6.261}, "sites": [["Ga", "2b", "1/3", "2/3", 0], [{"P": 0.933, "N": 0.067}, "2b", "1/3", "2/3", 0.3739]], "relaxed_in": "r²SCAN", "starting_structure": "one between the relaxed GaP and GaN, both begun in the structure of GaP, which is a calculated one from the Open Quantum Materials Database"}, "values": {"band_gap_eV": 1.8, "band_gap_with_spin_orbit_eV": 1.78, "gap_type": null, "bowing_at_this_x_eV": null, "end_members_gaps_in_this_structure_eV": {"GaP": 2.17, "GaN": 3.2}, "mixing_energy_meV_per_atom": 42.8, "interaction_parameter_eV_per_shared_site": 1.377, "formation_energy_eV_per_atom": -0.482, "density_g_per_cm3": 4.23, "volume_Å3_per_atom": 19.54, "volume_above_vegards_law_percent": -0.1, "mean_nearest_neighbour_distances_Å": {"Ga–P": 2.36, "Ga–N": 2.06}}, "ground_state": {"method": "r²SCAN", "program": "dft", "energy_above_hull_meV_per_atom": 52}, "notes_on_the_results": {"notes": ["The conduction bottom has only 45% of its weight at Γ, unlike an end member's, so the gap counts as neither direct nor indirect. It may be narrower in a larger cell.", "The bowing has no value, since a band edge is unlike the end members'. Taken as they stand, the gaps would give 7.06 eV.", "Among measured and predicted phases the hull is of GaP (F-43m) and GaN (P6_3mc), and lies 9 meV per atom below the end members in this structure, from which the mixing energy is taken.", "The structure is the supercell's average, in GaP's symmetry, and the atoms lie up to 0.38 Å from its sites. A learned potential took the relaxation's first steps, and DFT finished it.", "The formation energy is relative to α-Ga, N₂ molecules and black P (measured enthalpies usually start from red P or else from white P, which lies higher)."]}, "run_times": {"this_property": ["r²SCAN single point, 2 runs (4 atoms): 3 s (600 k-points) and 4 s (144 k-points, spin-polarised) on 4 vCPUs.", "r²SCAN relaxation (4 atoms, 144 k-points, 4 steps): 3 s on 4 vCPUs (Intel Xeon 6975P-C).", "r²SCAN single point with band energies, 3 runs (4 atoms, 144 k-points): from 8 s (bands at 88 k-points) to 8 s (bands at 15 k-points) on 4 vCPUs, summing to 24 s.", "The learned potential PET-MAD, first guess at the structure, which DFT may not use (4 atoms): 9 s on 4 vCPUs (AMD EPYC).", "r²SCAN single point, 4 runs (4 atoms): from 6 s (1,008 k-points) to 10 s (240 k-points) on 4 vCPUs (AMD EPYC), summing to 31 s.", "r²SCAN relaxation (4 atoms, 245 k-points, 4 steps): 6 s on 4 vCPUs (AMD EPYC).", "r²SCAN relaxation (120 atoms, 2×2×2 k-mesh, 4 steps): 97 s on 16 vCPUs (AMD EPYC).", "r²SCAN single point with band energies, 4 runs (4 atoms): from 5 s (245 k-points, bands at 3 k-points) to 6 s (245 k-points, bands at 125 k-points) on 4 vCPUs (AMD EPYC), summing to 21 s.", "r²SCAN single point with band energies (120 atoms, 1 k-point, bands at 9 k-points): 68 s on 16 vCPUs (AMD EPYC).", "The learned potential PET-MAD, relaxations of the shaken end members, with the choice of their supercell (120 atoms): 55 s on 4 vCPUs (AMD EPYC).", "HSE06 single point with band energies, 4 runs (4 atoms, bands at 3 k-points): from 9 s to 12 s (both of those: 30 k-points) on 16 vCPUs (AMD EPYC), summing to 44 s.", "icet and the learned potential PET-MAD, search for a special quasirandom structure, and its relaxation to start DFT from (120 atoms): 57 s on 4 vCPUs (AMD EPYC).", "r²SCAN+SOC single point with band energies, 2 runs (4 atoms, 30 k-points, bands at 3 k-points): 7 to 9 s each on 4 vCPUs (AMD EPYC).", "HSE06 single point with unfolded bands (120 atoms, 1 k-point, bands at 3 k-points): 32 min on 32 vCPUs (AMD EPYC).", "Together these used 18 vCPU-hours.", "Its runs, timed or not, include those on its pure end members."]}}